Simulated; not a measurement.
{"formula": "Pb3O4", "space_group": "P4_2/mbc", "property": "doping limits", "method": {"name": "r²SCAN supercells of the charged native defects, at one k-point, corrected for their size, and set against HSE06's band edges", "program": "VASP 6.6.1, with our DFT code for the band edges and the permittivity, and pydefect 0.10.1 for the correction", "known_error": "Where two crystals' limits differed by 0.75 eV or more, the one with the lower value had reached the higher measured carrier density in 26 of 26 p-type pairs, mostly against three oxides, and 36 of 47 n-type ones, and in wide gaps the limits can be too hopeful by 0.7 eV or more."}, "notes": ["The limits are from vacancies of Pb and O; interstitial Pb and O; the antisites Pb on O and O on Pb. Net charges are in brackets, with any spin. The elements' usual charges are no guide here, so each is taken with its electrons paired at growing charges of both signs, up to one that is too great for it, and beyond 4 only as far as its ions' full charges lead. Unpaired electrons are tried where one of those states has a level for them. A listed state needn't be the defect's stable one anywhere in the gap, and at a high charge may include carriers that the host traps beside it. A defect that rebuilds its bonds in a way that wasn't calculated may cost less, which would make a limit too hopeful. The supercell has 56 atoms, and its images lie 11.1 Å apart. There, at one mean-value k-point, away from Γ, VASP relaxed 101 defect structures with PBEsol, and then, with r²SCAN, each defect's best at each charge that it held. A relaxation stops, often at its first step in the second functional, once it is predicted to gain under 4 meV more in the first or 8 meV in the second, and that gain is counted. One that runs out of steps may have up to 50 meV left. The size correction (after Kumagai and Oba) uses a static permittivity of 14.4 to 16.2 by axis.", "A limit is the Fermi level at which the first of these native defects costs nothing, and says nothing of whether a dopant dissolves or is shallow.", "The remaining notes are on the crystal's structure and ground state.", "The gap in r²SCAN is typically 20 to 30% too narrow, by our tests."], "values": {"host_band_gap_eV": 2.09, "p_type_limit_above_valence_band_eV": null, "n_type_limit_below_conduction_band_eV": null, "growth_for_these_limits": "the one that needs the least gas"}, "structure": {"cell": {"a": 8.902, "c": 6.631}, "sites": [["Pb", "4d", 0, 0.5, 0.25], ["Pb", "8h", 0.1453, 0.1641, 0], ["O", "8g", 0.3289, 0.8289, 0.25], ["O", "8h", 0.0945, 0.6342, 0]], "relaxed_in": "r²SCAN", "starting_structure": "a measured one from the Crystallography Open Database"}, "ground_state": {"method": "r²SCAN", "program": "our DFT code", "energy_above_hull_meV_per_atom": 0, "magnetic_order": "none"}, "notes_on_the_results": {"notes": ["Aligned by the mean electrostatic potential, HSE06's valence-band top lies 0.36 eV below r²SCAN's, and its conduction-band bottom 0.22 eV above r²SCAN's, whose gap is 1.50 eV with the supercell's settings. These values leave out spin–orbit coupling, which narrows the ground state's gap by 0.04 eV. The chemical potentials are bounded by the crystal's competing phases, calculated in our DFT code with r²SCAN at 0 K, and by O₂ at 1000 K and 1 bar, with free energies from CODATA and the NIST-JANAF tables. Any lower form of its own formula is ignored.", "p-type limit: not settled, since the whole cell rearranged around Pb on O (6+), which might pin first. The structures that did settle put it at 0.20 eV or more, counted from the valence-band top into the gap. With the Fermi level at that value, the O vacancy (2+) costs nothing. This is with chemical potentials, counted from the elements at 0 K, of −1.82 eV for Pb and −0.67 eV for O, in equilibrium with solid PbO from the Materials Project. By these energies the crystal can't form from O₂ at 1000 K and 1 bar (−1.10 eV for O), so the growth that needs the least of that gas is taken, whether or not it is the best. For p-type doping it is usually the worst.", "In that growth, with the Fermi level at the valence-band top, the formation energies, in the order in which the donors would pin it, are −0.39 eV for the O vacancy (2+), −0.32 eV for interstitial O (2+), 0.02 eV for Pb on O (4+), 0.03 eV for the O vacancy (3+, spin 1/2), 0.29 eV for interstitial Pb (4+), 0.22 eV for interstitial Pb (3+, spin 1/2), 0.25 eV for interstitial Pb (2+), 0.86 eV for Pb on O (3+, spin 1/2), 1.27 eV for interstitial O (4+), 0.56 eV for interstitial O (+, spin 1/2), 1.39 eV for Pb on O (2+), 0.85 eV for the O vacancy (+, spin 1/2), 5.42 eV for the Pb vacancy (4+) and 3.42 eV for O on Pb (+, spin 1/2). Where a defect costs more at a greater charge, by these energies it never takes that charge with the Fermi level in the gap. For the Pb vacancy (2+), the Pb vacancy (3+) and a lower form of Pb on O (2+) there is only a rough estimate from PBEsol, by which each would pin the Fermi level later. Around the O vacancy (2+), its 3 nearest Pb (at first 2.15 to 2.23 Å away) move about 0.4 Å outwards.", "n-type limit: not settled, since the whole cell rearranged around one form of the O vacancy (2−), the O vacancy (4−) and one form of O on Pb (6−), which might pin first. The structures that did settle put it at −0.20 eV or more, counted from the conduction-band bottom into the gap. Only with the Fermi level at that value would interstitial O (2−) cost nothing. This is in the same growth.", "In that growth, with the Fermi level at the conduction-band bottom, the formation energies, in the order in which the acceptors would pin it, are 0.40 eV for interstitial O (2−), 1.07 eV for the Pb vacancy (4−), 0.69 eV for the Pb vacancy (2−), 2.65 eV for O on Pb (6−), 1.95 eV for O on Pb (4−), 1.06 eV for the O vacancy (2−), 1.97 eV for the Pb vacancy (3−, spin 1/2), 2.10 eV for O on Pb (3−, spin 1/2), 1.13 eV for interstitial O (−, spin 1/2), 2.62 eV for O on Pb (2−), 5.59 eV for Pb on O (4−), 4.43 eV for Pb on O (3−, spin 1/2), 1.51 eV for the O vacancy (−, spin 1/2), 4.12 eV for Pb on O (2−), 2.53 eV for the Pb vacancy (−, spin 1/2), 2.60 eV for O on Pb (−, spin 1/2) and 4.52 eV for Pb on O (−, spin 1/2). Where a defect costs more at a greater charge, by these energies it never takes that charge with the Fermi level in the gap. For interstitial Pb (2−), interstitial Pb (4−), a lower form of Pb on O (2−) and a lower form of Pb on O (4−) there is only a rough estimate from PBEsol, by which each would pin the Fermi level later. Interstitial O (2−) has 4 Pb at 2.27 to 2.46 Å and 2 O at 2.53 to 2.69 Å, and one O atom has moved 1.3 Å away from it.", "The O vacancy (4+), interstitial O (3+) and O on Pb (2+) are left out, since each doesn't hold that charge here, and takes electrons from the valence band or from distant atoms. Interstitial O (4−), interstitial O (3−) and O on Pb (5−) are left out, since each doesn't hold that charge here, and gives electrons to the conduction band or to distant atoms. Whether a defect holds a charge was tested only in PBEsol or r²SCAN, so a state that is left out might be held with the Fermi level between r²SCAN's band edge and HSE06's. A hole or an electron in a wide orbital that is made of a band's own states is taken to move with that band's edge from r²SCAN to HSE06. The formation energies above include that change, which is 0.36 eV for the O vacancy (3+, spin 1/2), 0.36 eV for the Pb vacancy (−, spin 1/2), 0.36 eV for the Pb vacancy (3−, spin 1/2) and 0.44 eV for Pb on O (4−)."]}, "run_times": {"this_property": ["Our DFT code, r²SCAN single point (28 atoms, 16 k-points): 15 s on 4 vCPUs (Intel Xeon 6975P-C).", "Our DFT code, HSE06 single point (28 atoms, 16 k-points): 82 s on 16 vCPUs (AMD EPYC).", "Our DFT code, r²SCAN single point with band energies (28 atoms, 54 k-points, bands at 4 k-points): 45 s on 4 vCPUs (Intel Xeon Platinum 8375C).", "Our DFT code, r²SCAN DFPT Γ-point phonons, permittivity and Born charges with their ground state (28 atoms, 36 k-points, further k-points of its own for the field's response): 6.3 min on 4 vCPUs (Intel Xeon 6975P-C).", "pydefect, finite-size charge corrections, 132 runs: 1 to 3 s each on 4 vCPUs, summing to 5.0 min.", "Its runs, timed or not, include those on the perfect crystal, and any on an element, but not those behind its hull of competing phases."]}}